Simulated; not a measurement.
{"formula": "YbFeO3", "space_group": "Pnma", "property": "a calculation that gave no result", "of": "the electronic and static permittivities, Born charges and optical vibrations at Γ", "method": {"name": "the dielectric response, starting from the crystal as relaxed in r²SCAN+rVV10", "program": "our DFT code", "in_general": "Perturbation theory gives the electronic permittivity and, except in most magnets, the Born charges. Where it can't take the ground state's functional, another stands in. Harmonic vibrations give the ions' part. Against measurements, r²SCAN's electronic permittivity was typically 5% off (HSE06's 2%), at worst 31% high or 66% low, and the top frequency 3%. Across 120 crystals, r²SCAN's static permittivity was typically 4% off below 20, and 21% above. Our DFT code gives the electrons' response and force constants. A repeat uses VASP. Our own scripts take slopes where runs give only forces or Berry phases, impose symmetry and sum rules, find the modes, and apply Gonze and Lee's formulas."}, "notes": ["Its times may leave out other runs that it had begun."], "structure": {"cell": {"a": 5.552, "b": 7.506, "c": 5.202}, "sites": [["Yb", "4c", 0.0726, 0.25, 0.4783], ["Fe", "4a", 0, 0, 0], ["O", "4c", 0.4571, 0.25, 0.6184], ["O", "8d", 0.1942, 0.5604, 0.6901]], "relaxed_in": "r²SCAN+rVV10", "starting_structure": "a measured one from the Crystallography Open Database"}, "notes_on_the_results": {"notes": ["The electrons did not reach self-consistency."]}, "run_times": {"this_calculation": ["Our DFT code, r²SCAN+U+rVV10 single point, 3 runs (20 atoms, spin-polarised): from 4.5 min (54 k-points) to 13 min (192 k-points) on 16 vCPUs (AMD EPYC), summing to 29 min.", "Our DFT code, r²SCAN+U+rVV10 single point (20 atoms, 24 k-points, spin-polarised, light settings): 72 s on 4 vCPUs (AMD EPYC).", "Our DFT code, r²SCAN+U+rVV10 relaxation, with its SCF unconverged (20 atoms, 90 k-points, spin-polarised): 2.7 min on 16 vCPUs (AMD EPYC).", "Our DFT code, r²SCAN+U+rVV10 relaxation (20 atoms, 90 k-points, spin-polarised, 20 steps): 38 min on 16 vCPUs (AMD EPYC).", "Our DFT code, r²SCAN+U+rVV10 single point, with its SCF unconverged, 2 runs (20 atoms, spin-polarised): 3.0 min (200 k-points) and 5.2 min (192 k-points) on 16 vCPUs.", "Our DFT code, r²SCAN+U+rVV10 search for the lowest filling of the orbitals (20 atoms, 12 k-points, spin-polarised, light settings): 2.4 min on 4 vCPUs (AMD EPYC).", "Our DFT code, r²SCAN+U+rVV10 single point with band energies, 4 runs (20 atoms, 200 k-points, spin-polarised): from 2.0 min (bands at 55 k-points) to 6.2 min (bands at 19 k-points) on 16 vCPUs, summing to 13 min.", "Our DFT code, r²SCAN+U+rVV10 finite-difference Γ-point phonons with their ground state, with its SCF unconverged (20 atoms, 200 k-points, spin-polarised): 5.8 min on 16 vCPUs (Intel Xeon).", "Our DFT code, r²SCAN+U+rVV10 single point with Berry-phase polarisation (20 atoms, 245 k-points, spin-polarised): 3.9 min on 16 vCPUs (AMD EPYC).", "Our DFT code, r²SCAN+U+rVV10 single point with Berry-phase polarisation, with its SCF unconverged, 13 runs (20 atoms, 245 k-points, spin-polarised): 7.2 to 19 min each on 16 vCPUs, summing to 2.3 h.", "Together these used 65 vCPU-hours."]}}